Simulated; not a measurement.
{"formula": "Ca5Pt4Au", "space_group": "P4/mmm", "property": "surface energy and work function", "of": {"face": "(1 0 0)", "terminations": ["4 Pt (out of Pt4Au), with 5 Ca at 1.75 Å beneath it as cut", "Au (out of Pt4Au), with 5 Ca at 1.75 Å beneath it as cut"]}, "method": {"name": "r²SCAN on a slab", "program": "dft", "known_error": "In our r²SCAN tests, work functions were 0.2 eV too low on average and up to 0.7 (37 faces of 16 crystals), and five elements' mean surface energies within 21% of measurement; compounds' are untested."}, "notes": ["The surface stress is rough: in our test on one face of a metal, it went from 0.8 to 1.9 N/m with the mesh and the thickness.", "The cut shares one plane's atoms unevenly between the two sides, and a face that ends in a whole plane can have very different values.", "The cut breaks 26.2 Ca–Pt (2.98 to 3.03 Å), 8.2 Ca–Ca (3.50 Å), 6.5 Ca–Au (3.14 Å), 6.5 Pt–Pt (3.50 Å), 3.3 Pt–Au (3.59 Å) and 1.6 Au–Au (3.50 Å) bonds per nm², for the two new faces together.", "The slab's two sides differ, so its energy and stress are their means, and any pair of numbers is in the order of the terminations.", "The slab is bare and stoichiometric. A learned potential (PET-OMat) chose its cut and starting positions, from which r²SCAN relaxed it, with its middle held. A reconstruction may have been missed, and no other thickness was tried.", "The values leave out spin–orbit coupling."], "values": {"mean_surface_energy_J_per_m2": 1.48, "work_function_eV": [4.74, 3.4], "mean_tensile_surface_stress_averaged_over_directions_N_per_m": -0.9, "outer_atoms_move_out_from_slab_middle_A": [{"Pt": {"least": -0.56, "greatest": -0.14}}, {"Au": -0.17}]}, "structure": {"cell": {"a": 3.497, "c": 17.476}, "sites": [["Ca", "1a", 0, 0, 0], ["Ca", "2g", 0, 0, 0.1946], ["Ca", "2g", 0, 0, 0.3897], ["Pt", "2h", 0.5, 0.5, 0.0979], ["Pt", "2h", 0.5, 0.5, 0.2944], ["Au", "1d", 0.5, 0.5, 0.5]], "relaxed_in": "r²SCAN", "starting_structure": "a calculated one from the Alexandria database", "slab": {"atoms": 30, "thickness_A": 10.5, "surface_cell": {"a": 3.5, "b": 17.48, "gamma": 90.0}}}, "ground_state": {"method": "r²SCAN", "program": "dft", "energy_above_hull_meV_per_atom": 34, "magnetic_order": "none"}, "notes_on_the_results": {"notes": ["Another cut of this face gives 1.55 J/m², as the mean of its two sides."]}, "run_times": {"this_property": ["The learned potential PET-OMat, first guess at the structure, which DFT may not use (10 atoms): 9 s on 4 vCPUs (Intel Xeon).", "The learned potential PET-OMat, screening and relaxations of candidate slabs, 4 runs (at most 112 atoms): from 27 s (1 face) to 4.9 min (15 faces) on 16 vCPUs, summing to 6.6 min.", "r²SCAN relaxation in a fixed cell, 5 runs (cell with vacuum): from 21 s (10 atoms, 121 k-points, 4 steps) to 2.4 min (30 atoms, 33 k-points, 5 steps) on 16 vCPUs (Intel Xeon), summing to 6.4 min.", "r²SCAN single point, 8 runs: from 16 s (10 atoms, 1,024 k-points) to 4.2 min (30 atoms, 64 k-points, cell with vacuum) on 16 vCPUs (Intel Xeon), summing to 12 min.", "r²SCAN single point (10 atoms, 256 k-points, cell with vacuum): 87 s on 4 vCPUs (Intel Xeon).", "Together these used 6.9 vCPU-hours.", "These runs were for 5 cuts of its faces together."]}}